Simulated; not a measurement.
{"formula": "MnGeO3", "space_group": "R-3", "property": "a calculation that gave no result", "of": {"calculation": "a search for hops corrected by DFT", "settings": {"ion": "O", "by": "interstitial", "charge": 0, "directions": 1}}, "method": {"name": "a search for hops corrected by DFT, for the crystal as relaxed in r²SCAN+U (U = 1.7 eV on Mn)", "program": "UPET 0.3.1, and the DFT code"}, "notes": ["The remaining notes are on the crystal's structure and ground state.", "The measured crystal that matches it was made under high pressure, and may be only metastable at normal pressure.", "In our tests on oxides of divalent Mn or Ni, the gap in r²SCAN with a U was mostly too narrow, by up to 1.8 eV.", "r²SCAN+U can choose the wrong magnetic order, or give one to a crystal that really has none."], "structure": {"cell": {"a": 5.021, "c": 14.395}, "sites": [["Mn", "6c", 0, 0, 0.1363], ["Ge", "6c", 0, 0, 0.3427], ["O", "18f", 0.0128, 0.3824, 0.9261]], "relaxed_in": "r²SCAN+U (U = 1.7 eV on Mn)", "starting_structure": "a measured one from the Crystallography Open Database"}, "ground_state": {"method": "r²SCAN+U", "program": "dft", "energy_above_hull_meV_per_atom": 0, "magnetic_order": "antiferromagnetic"}, "notes_on_the_results": {"notes": ["No barrier is given for interstitial O in a neutral cell, since DFT didn't settle the saddle in 10 steps from the learned potential's structure. The search ran in the learned potential PET-OMat, in a supercell of 80 atoms that repeats every 10.0 Å, with the crystal's lattice held. The supercell is neutral, but its interstitial may pass charge to the crystal's bands, and a real one may be charged. As the potential relaxes it in this supercell, without DFT, the interstitial can rest in several forms. Form A is at (0.27, 0.44, 0.10), with 1 Ge at 1.83 Å, 1 Mn at 2.20 Å and 1 O at 1.46 Å. Form B, which is 0.19 eV higher, is at (0.04, 0.63, 0.14), with 2 Mn at 2.03 to 2.10 Å and 1 O at 1.46 Å. Form C, which is 0.25 eV higher, is a pair of O atoms 2.08 Å apart that share one O site. Form D, which is 0.52 eV higher, is at (0.00, 0.00, 0.00), with 2 Mn at 1.74 to 1.89 Å and 6 O at 2.36 to 2.42 Å. In r²SCAN+U, form A is the lowest, and form B is 0.29 eV higher and form C is 0.89 eV higher. Energies are counted from the interstitial's lowest form, and the potential's values, in the same supercell, are in brackets. Those values, all of the potential's other figures below and the lengths of the hops come from structures that the potential relaxed and DFT didn't. The interstitial's hops calculated in r²SCAN+U are one from form B to form C, in which 3 atoms move together, by 2.73, 1.29 and 1.00 Å, with its saddle at 1.13 eV (0.70); one from form B to form C, in which 3 atoms move together, by 1.91, 1.00 and 0.84 Å, at 1.60 eV (0.63). DFT's steps broke off before they had settled the saddle at 1.60 eV and the saddle at 1.13 eV, so each of those energies is only the last step's, and is no result. The potential's own energies, on structures that it relaxed and DFT didn't, give 0.70 eV in this supercell. DFT has no energy for the saddle that limits the path, so none of its figures counts as a value. The potential's own figures are also in doubt, since the interstitial's forms shift against each other by 0.26 eV between supercells of 80 and 320 atoms. Within one search, any second potential only recalculates the energies, with no atom moved, and its figures aren't given here."]}, "run_times": {"this_calculation": ["The learned potential PET-OMat, relaxations and nudged elastic bands for an interstitial's hops, then single points of the smaller cell in MACE-MPA-0 (81 atoms, at least 22 paths, minima and saddles relaxed again with 321 atoms): 4.0 h on 16 vCPUs (Intel Xeon).", "The learned potential PET-OMat, finite-difference Hessian to precondition DFT's steps, 5 runs (81 atoms): 75 to 80 s each on 4 vCPUs (AMD EPYC), summing to 6.5 min.", "r²SCAN+U single point, 34 runs (81 atoms, 1 k-point, spin-polarised): 36 to 53 s each on 4 vCPUs, summing to 24 min.", "Together these used 66 vCPU-hours."]}}